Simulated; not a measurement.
{"formula": "ZnGaSnSb3", "space_group": "Imm2", "property": "relaxed structure and formation energy", "method": {"name": "r²SCAN+rVV10", "program": "dft", "known_error": "On compounds with a large volume per atom in our tests, it missed measured formation enthalpies by 0.06 eV per atom and volumes by 1.7% on average."}, "notes": ["A learned potential took the relaxation's first steps, and DFT finished it. No distortion of lower symmetry was looked for, except any that an order of spins or orbitals brings, so the crystal may be unstable against one.", "The values with spin–orbit coupling rest on a further run, with no atom moved. All the others leave it out.", "The hull is built from a list of measured and predicted phases of these elements, in the same method. Most of those were relaxed by a learned potential and then loosely by DFT, which in a few left the potential's cell as it was.", "A label such as Sb1 counts that element's sites, in the structure's order.", "Our list of phases has no other structure of this formula, so none was compared."], "caution": "Some of these results are doubtful; see the notes after them.", "values": {"formation_energy_eV_per_atom": -0.092, "energy_above_hull_meV_per_atom": 32, "cohesive_energy_eV_per_atom": 2.85, "band_gap_eV": 0.0, "states_at_fermi_level_per_eV_per_atom": 0.003, "unenhanced_sommerfeld_coefficient_mJ_per_K2_per_mol_of_atoms": 0.007, "density_g_per_cm3": 5.66, "volume_Å3_per_atom": 30.29, "magnetic_order": "none", "formation_energy_with_spin_orbit_eV_per_atom": -0.092, "band_gap_with_spin_orbit_eV": 0.0, "states_at_fermi_level_with_spin_orbit_per_eV_per_atom": 0.005, "dimensions_of_bonding": 3, "is_polar": true, "nearest_neighbours_Å": {"Zn–Sb": 2.62, "Ga–Sb": 2.64, "Sn–Sb": 2.81}, "neighbours": {"Zn": "4 Sb (2 at 2.62 and 2 at 2.63 Å) [tetrahedron, angles 107 to 116°]", "Ga": "4 Sb (2 at 2.64 and 2 at 2.69 Å) [tetrahedron]", "Sn": "4 Sb (2 at 2.81 and 2 at 2.83 Å) [tetrahedron, angles 102 to 113°]", "Sb1": "2 Ga at 2.69 Å and 2 Sn at 2.83 Å", "Sb2": "2 Zn at 2.63 Å and 2 Sn at 2.81 Å", "Sb3": "2 Zn at 2.62 Å and 2 Ga at 2.64 Å"}, "lowest_mixture_of_other_formulas": [{"formula": "ZnSnSb2", "space_group": "I-42d", "share_of_atoms": 0.667, "formation_energy_eV_per_atom": -0.083, "structure_is_from": "the Materials Project"}, {"formula": "GaSb", "space_group": "F-43m", "share_of_atoms": 0.333, "formation_energy_eV_per_atom": -0.206, "structure_is_from": "the Materials Project"}], "energy_above_that_mixture_meV_per_atom": 32}, "structure": {"cell": {"a": 4.409, "b": 4.431, "c": 18.606}, "sites": [["Zn", "2a", 0, 0, 0], ["Ga", "2a", 0, 0, 0.3469], ["Sn", "2a", 0, 0, 0.6698], ["Sb", "2b", 0, 0.5, 0.265], ["Sb", "2b", 0, 0.5, 0.5769], ["Sb", "2b", 0, 0.5, 0.9253]], "relaxed_in": "r²SCAN+rVV10", "before_relaxation": {"source": "a calculated one, made by putting other elements into a structure from the Materials Project or the Crystallography Open Database and relaxing it with the learned potential PET-OMat", "space_group": "Imm2", "cell": {"a": 4.495, "b": 4.525, "c": 18.827}, "sites": [["Zn", "2a", 0, 0, 0], ["Ga", "2a", 0, 0, 0.3468], ["Sn", "2a", 0, 0, 0.6694], ["Sb", "2b", 0, 0.5, 0.2645], ["Sb", "2b", 0, 0.5, 0.5769], ["Sb", "2b", 0, 0.5, 0.9252]]}}, "notes_on_the_results": {"notes": ["The states at the Fermi level are averaged over about 0.1 eV. The mesh of k-points doesn't resolve so few, so they and the Sommerfeld coefficient are only rough.", "The formation energy is relative to hcp Zn, α-Ga, grey Sn and rhombohedral Sb.", "No moments survive from a start with parallel spins.", "Any gap is under 0.05 eV, as the valence and conduction bands touch or nearly do. They are at most 0.01 eV apart.", "With spin–orbit coupling it has no gap, as the valence and conduction bands overlap by at least 0.02 eV.", "Its bands, in r²SCAN+rVV10, touch or overlap only slightly, and that functional can close a real gap."]}, "run_times": {"relaxation_and_ground_state": ["The learned potential PET-MAD, first guess at the structure, which DFT may not use (6 atoms): 17 s on 4 vCPUs (AMD EPYC).", "r²SCAN+rVV10 single point, 4 runs (6 atoms): from 7 s (240 k-points, light settings) to 25 s (48 k-points, spin-polarised) on 4 vCPUs (AMD EPYC), summing to 69 s.", "r²SCAN+rVV10 relaxation (6 atoms, 200 k-points, 5 steps): 42 s on 16 vCPUs (AMD EPYC).", "r²SCAN+rVV10 single point with band energies, 2 runs (6 atoms, 243 k-points): 20 s (bands at 220 k-points) and 25 s (bands at 627 k-points) on 16 vCPUs (AMD EPYC).", "r²SCAN+rVV10 single point with band energies (6 atoms, 243 k-points, bands at 14 k-points): 16 s on 4 vCPUs (AMD EPYC).", "r²SCAN+rVV10 single point with density of states (6 atoms, 147 k-points, 1,176-point k-mesh for the density of states): 29 s on 16 vCPUs (AMD EPYC).", "r²SCAN+rVV10+SOC single point with density of states (6 atoms, 147 k-points, 1,176-point k-mesh for the density of states): 68 s on 16 vCPUs (AMD EPYC).", "r²SCAN+rVV10+SOC single point with band energies, 2 runs (6 atoms, 147 k-points): 19 s (bands at 10 k-points) and 1.8 min (with a search for the band edges) on 16 vCPUs (AMD EPYC).", "Together these used 90 vCPU-minutes."]}}